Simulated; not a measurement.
{"property": "hyperfine couplings of a paramagnetic defect, as ESR and ENDOR would see them", "host": "orthorhombic Si₂N₂O", "formula": "Si2N2O", "defect": "O on a site of N next to an interstitial H", "symbol": "O_N–H_i", "charge": -1, "spin_S": "1/2", "method": "Every coupling is calculated by DFT, and not measured, in the plane-wave PAW program VASP 6.6.1 (a patched build), with the tensors as in Szász, Hornos, Marsman and Gali (Phys. Rev. B 88, 075202). Each is under its method's name: the screened hybrid HSE06; DD-PBE0, an unscreened hybrid with a share of 1/ε∞ = 0.311 of exact exchange (with ε∞ from r²SCAN in our DFT code); the meta-GGA r²SCAN; or the GGA PBEsol. With less exact exchange a trapped carrier tends to spread further. The cell has 160 sites, on r²SCAN's lattice from our DFT code, with the Γ point alone, a cutoff of 400 eV and the PAW files H, N, O and Si_GW. The starting structure and the spin came from an earlier search over sites, shapes and spins, in r²SCAN and HSE06 in our DFT code. HSE06 relaxed it at that spin, aiming at forces under 0.05 eV/Å. Each method was then made self-consistent at that one structure and spin, from HSE06's orbitals. The contact term includes VASP's perturbative term for the core's polarisation at N and O, which VASP finds with a GGA's potential in every method. It leaves out the frozen core's polarisation at Si. The calculation is scalar-relativistic, with no spin–orbit coupling, and so has no g shift and no orbital term. It has no vibrations either. Nuclear spins, moments and abundances are from EasySpin's table, after Stone (IAEA INDC(NDS)-0658 and 0650).", "lab_check": "For nuclei other than transition-metal guests' own, the method passed its check against 73 measured couplings of 45 centres: HSE06's median error in a coupling's size was 7%, with 65 within 30%. DD-PBE0's was 7%, r²SCAN's 10% and PBEsol's 19%. HSE06's median error in 16 measured quadrupole couplings' sizes was 8%, and 58 of 71 centres had the point group of their source's model. Signs weren't checked, and many of the measured values were read from abstracts or from others' tables. Another 8 measured centres have no finished calculation.", "known_error": "In tests in HSE06 on a few centres, the largest coupling of the atom with the most spin changed by up to 7% in a cell twice as large (5 centres, in SiC, AlN, Si₃N₄ and HfO₂), by up to 3% with a higher cutoff and finer grids (9 centres), and by under 1% when relaxed further (10). In the first two of those tests, weaker couplings changed by up to 11% and 6%. All of those were at the Γ point. For five more centres in smaller cells of InGaZnO₄, In₂O₃ and ZnO, three of them at a mean-value point, the higher cutoff and finer grids changed none by over 4%. In narrower gaps the spin reaches further, and the errors are larger: for Se⁺ in Si, in PBEsol, 512 sites on a mesh changed the nearest Si's coupling by about 20%, and a weaker one by over a factor of two. Each PAW file was tested on a few small radicals or free ions, against all-electron X2C in PySCF in the same functional, with the coupling's operator by our own code. Each isotope below has VASP's error in a for the worst test with s-like spin, and for the worst with pure p or d spin, whose a comes from polarisation alone, where there was such a test. Those errors are percentages of the all-electron HSE06 value, and a positive one lies on the side away from zero. With p or d spin, much of r²SCAN's and PBEsol's difference from HSE06 in a is this error in the core's treatment, so b and the atoms' spins compare the functionals more fairly. The field gradients weren't tested in that way. Quadrupole couplings of B, Zn, Ga, Ge and In may be somewhat off. Searching 61 defects again, with three times the random moves, found a lower state at 7 of their 183 stable charges (4%).", "definitions": "Couplings are for H = S·A·I, with the state's whole spin S, and include the sign of the isotope's magnetic moment. The isotropic part a is the contact term. The axial part b is half of the dipolar principal value of largest size, so an axial tensor has a + 2b along its axis and a − b across it. At g = 2, 28.0 MHz splits a line by 1 mT. Vzz is the electric field gradient's principal value of largest size, and η is |Vxx − Vyy|/|Vzz|. In the methods other than HSE06, b and Vzz are from the principal values whose axes lie nearest to HSE06's. An atom's spin is the net spin, in electrons, of all the space that is nearer to it than to any other atom, so a vacancy's is shared among its neighbours. The parts by angular momentum are those within its PAW sphere, which misses much of a diffuse orbital and can take in some of a neighbour's. Places are in Å from the defect's middle. They and the axes are in the Cartesian frame of the primitive cell below. A small v is a vacancy.", "notes": ["In the search this charge was never the lowest, at any Fermi level in the gap, so it would be seen only out of equilibrium, as after light or irradiation."], "structure_in_HSE06": {"in_words": "One H lies between the sites, with 1 Si at 1.47 Å. One O lies on a 3-fold site of N, with 2 Si at 1.63 Å. Those two atoms are 4.27 Å apart. Of the host's other atoms, these have drawn together: Si–Si from 3.14 to 2.48 Å.", "atoms_as_element_x_y_z_spin": ["H -0.80 -1.84 -0.74 0.08", "O 0.80 1.84 0.74 0.00", "Si -0.22 -0.55 -0.31 0.16", "Si 1.67 2.94 -0.09 0.00", "Si 0.34 1.82 2.30 0.00", "O -1.19 -3.43 -2.36 0.00", "O -1.16 0.04 0.92 0.19", "Si -2.59 0.16 -0.10 0.31"]}, "spin_on_all_atoms_by_element": {"HSE06": {"H": 0.08, "N": 0.18, "O": 0.22, "Si": 0.51}, "DD-PBE0": {"H": 0.08, "N": 0.18, "O": 0.22, "Si": 0.51}, "r²SCAN": {"H": 0.08, "N": 0.18, "O": 0.22, "Si": 0.51}, "PBEsol": {"H": 0.08, "N": 0.19, "O": 0.22, "Si": 0.5}}, "isotopes": {"¹H": {"I": "1/2", "γ/2π_MHz/T": 42.577, "natural_abundance_percent": 99.9885, "tests_on_radicals": {"with s-like spin": {"all_electron_a_in_HSE06_MHz": 1440, "VASP's_error_percent": {"HSE06": 0, "r²SCAN": 1, "PBEsol": 0}}}}, "¹⁷O": {"I": "5/2", "γ/2π_MHz/T": -5.774, "Q_barn": -0.0256, "natural_abundance_percent": 0.038, "tests_on_radicals": {"with s-like spin": {"all_electron_a_in_HSE06_MHz": -275, "VASP's_error_percent": {"HSE06": 3, "r²SCAN": 15, "PBEsol": 6}}, "with pure p spin": {"all_electron_a_in_HSE06_MHz": -58.8, "VASP's_error_percent": {"HSE06": 5, "r²SCAN": 69, "PBEsol": 19}}, "VASP's_error_in_b_in_HSE06_percent": 2}}, "²⁹Si": {"I": "1/2", "γ/2π_MHz/T": -8.465, "natural_abundance_percent": 4.6832, "tests_on_radicals": {"with s-like spin": {"all_electron_a_in_HSE06_MHz": -416, "VASP's_error_percent": {"HSE06": 1, "r²SCAN": -5, "PBEsol": 2}}, "with pure p spin": {"all_electron_a_in_HSE06_MHz": -145, "VASP's_error_percent": {"HSE06": 3, "r²SCAN": -15, "PBEsol": 8}}, "VASP's_error_in_b_in_HSE06_percent": -1}}, "¹⁴N": {"I": "1", "γ/2π_MHz/T": 3.078, "Q_barn": 0.02044, "natural_abundance_percent": 99.632, "tests_on_radicals": {"with s-like spin": {"all_electron_a_in_HSE06_MHz": 127, "VASP's_error_percent": {"HSE06": 2, "r²SCAN": 13, "PBEsol": 5}}, "with pure p spin": {"all_electron_a_in_HSE06_MHz": 26.2, "VASP's_error_percent": {"HSE06": 6, "r²SCAN": 67, "PBEsol": 22}}, "VASP's_error_in_b_in_HSE06_percent": 3}}}, "about_the_shells": "No symmetry was imposed on the runs. The approximate point group has those of the crystal's operations that keep the nearby atoms within 0.07 Å (0.2 Å in a flexible network, if its bonds match), and the main spins and their couplings within 15%, in HSE06 or on a mesh if one was run. Spins and tensors are averaged over it, since the supercell and its k-point often have less symmetry than the defect. Where they split like nuclei by more than that, the group found is too low. A shell is the nuclei of one element that lie about as far from the defect's middle and whose principal values match within about 5% of the largest, by symmetry or by chance. Its values are their mean, and its place, neighbours and axis are those of one of them. Only the defect's own atoms, those with the most spin and the most strongly coupled are given, and none that lies nearly as close to the defect's image in the next cell. The values are for one frozen structure, whose spin can be gathered on fewer atoms than ESR finds. A real centre that hops or tunnels between like distortions shows their average, and one on another of the host's sites may differ.", "approximate_point_group": "C1", "shells": [{"nucleus": "¹H", "count": 1, "role": "the defect's own", "place_Å": "-0.80 -1.84 -0.74", "from_the_nearest_atom_with_the_most_spin_Å": 2.75, "neighbours": "1 Si at 1.47 Å", "spin_on_each_atom": {"HSE06": 0.084, "DD-PBE0": 0.084, "r²SCAN": 0.083, "PBEsol": 0.084}, "spin_in_its_sphere_in_HSE06": {"s": 0.016, "p": 0.001}, "isotropic_a_MHz": {"HSE06": 63.3, "DD-PBE0": 63.8, "r²SCAN": 66.4, "PBEsol": 61.8}, "axial_b_MHz": {"HSE06": 4.03, "DD-PBE0": 4.05, "r²SCAN": 3.91, "PBEsol": 3.82}, "principal_values_in_HSE06_MHz": [71.3, 62.5, 56.0]}, {"nucleus": "¹⁷O", "count": 1, "role": "the defect's own", "place_Å": "0.80 1.84 0.74", "from_the_nearest_atom_with_the_most_spin_Å": 3.88, "neighbours": "2 Si at 1.63 Å", "spin_on_each_atom": {"HSE06": 0.002, "DD-PBE0": 0.002, "r²SCAN": 0.002, "PBEsol": 0.003}, "spin_in_its_sphere_in_HSE06": {"p": 0.001}, "isotropic_a_MHz": {"HSE06": -2.75, "DD-PBE0": -2.51, "r²SCAN": -2.56, "PBEsol": -4.42}, "core's_part_of_a_in_HSE06_MHz": 0.05, "axial_b_MHz": {"HSE06": -0.36, "DD-PBE0": -0.36, "r²SCAN": -0.34, "PBEsol": -0.38}, "principal_values_in_HSE06_MHz": [-3.47, -2.39, -2.38], "axis_of_b_in_HSE06": "0.76 0.57 0.31", "quadrupole_coupling_eQVzz/h_MHz": {"HSE06": -5.25, "DD-PBE0": -5.28, "r²SCAN": -5.06, "PBEsol": -4.97}, "η_in_HSE06": 0.27}, {"nucleus": "²⁹Si", "count": 1, "role": "the one with the most spin in HSE06", "place_Å": "-2.59 0.16 -0.10", "neighbours": "1 O at 1.76 Å, 3 N at 1.77 to 1.82 Å and 1 Si at 2.48 Å", "spin_on_each_atom": {"HSE06": 0.309, "DD-PBE0": 0.311, "r²SCAN": 0.305, "PBEsol": 0.288}, "spin_in_its_sphere_in_HSE06": {"s": 0.049, "p": 0.074, "d": 0.027}, "isotropic_a_MHz": {"HSE06": -463, "DD-PBE0": -463, "r²SCAN": -467, "PBEsol": -460}, "axial_b_MHz": {"HSE06": -28.6, "DD-PBE0": -29.1, "r²SCAN": -28.4, "PBEsol": -25.6}, "principal_values_in_HSE06_MHz": [-520, -438, -431], "axis_of_b_in_HSE06": "0.75 -0.24 -0.61"}, {"nucleus": "¹⁷O", "count": 1, "place_Å": "-1.16 0.04 0.92", "from_the_nearest_atom_with_the_most_spin_Å": 1.76, "neighbours": "2 Si at 1.66 to 1.76 Å", "spin_on_each_atom": {"HSE06": 0.191, "DD-PBE0": 0.192, "r²SCAN": 0.192, "PBEsol": 0.185}, "spin_in_its_sphere_in_HSE06": {"s": 0.011, "p": 0.15}, "isotropic_a_MHz": {"HSE06": -91.0, "DD-PBE0": -94.4, "r²SCAN": -97.7, "PBEsol": -80.1}, "core's_part_of_a_in_HSE06_MHz": 26.4, "axial_b_MHz": {"HSE06": -33.2, "DD-PBE0": -33.6, "r²SCAN": -33.5, "PBEsol": -30.9}, "principal_values_in_HSE06_MHz": [-158, -58.7, -56.9], "axis_of_b_in_HSE06": "0.20 -0.09 0.97", "quadrupole_coupling_eQVzz/h_MHz": {"HSE06": 3.51, "DD-PBE0": 3.53, "r²SCAN": 3.34, "PBEsol": 3.33}, "η_in_HSE06": 0.66}, {"nucleus": "¹⁴N", "count": 1, "place_Å": "-3.25 0.34 -1.78", "from_the_nearest_atom_with_the_most_spin_Å": 1.82, "neighbours": "3 Si at 1.69 to 1.82 Å", "spin_on_each_atom": {"HSE06": 0.108, "DD-PBE0": 0.109, "r²SCAN": 0.107, "PBEsol": 0.107}, "spin_in_its_sphere_in_HSE06": {"s": 0.017, "p": 0.054}, "isotropic_a_MHz": {"HSE06": 53.3, "DD-PBE0": 53.5, "r²SCAN": 56.0, "PBEsol": 52.5}, "core's_part_of_a_in_HSE06_MHz": -3.33, "axial_b_MHz": {"HSE06": 4.31, "DD-PBE0": 4.37, "r²SCAN": 4.39, "PBEsol": 4.05}, "principal_values_in_HSE06_MHz": [61.9, 49.2, 48.8], "axis_of_b_in_HSE06": "0.83 -0.29 0.49", "quadrupole_coupling_eQVzz/h_MHz": {"HSE06": -2.12, "DD-PBE0": -2.14, "r²SCAN": -2.02, "PBEsol": -1.96}, "η_in_HSE06": 0.16}, {"nucleus": "²⁹Si", "count": 1, "place_Å": "-0.22 -0.55 -0.31", "from_the_nearest_atom_with_the_most_spin_Å": 2.48, "neighbours": "1 H at 1.47 Å, 1 O at 1.66 Å, 2 N at 1.80 to 1.81 Å and 1 Si at 2.48 Å", "spin_on_each_atom": {"HSE06": 0.163, "DD-PBE0": 0.163, "r²SCAN": 0.162, "PBEsol": 0.156}, "spin_in_its_sphere_in_HSE06": {"s": 0.001, "p": 0.036, "d": 0.029}, "isotropic_a_MHz": {"HSE06": 3.42, "DD-PBE0": 6.29, "r²SCAN": -6.63, "PBEsol": -10.5}, "axial_b_MHz": {"HSE06": -15.5, "DD-PBE0": -15.5, "r²SCAN": -15.8, "PBEsol": -15.1}, "principal_values_in_HSE06_MHz": [-27.6, 19.5, 18.3], "axis_of_b_in_HSE06": "0.65 -0.64 0.40"}, {"nucleus": "²⁹Si", "count": 1, "place_Å": "1.63 -0.96 -2.53", "from_the_nearest_atom_with_the_most_spin_Å": 4.99, "neighbours": "1 O at 1.63 Å and 3 N at 1.73 Å", "spin_on_each_atom": {"HSE06": 0.009, "DD-PBE0": 0.009, "r²SCAN": 0.01, "PBEsol": 0.011}, "spin_in_its_sphere_in_HSE06": {"s": 0.003, "p": 0.003, "d": 0.001}, "isotropic_a_MHz": {"HSE06": -24.7, "DD-PBE0": -23.6, "r²SCAN": -26.7, "PBEsol": -30.9}, "axial_b_MHz": {"HSE06": -1.33, "DD-PBE0": -1.29, "r²SCAN": -1.44, "PBEsol": -1.52}, "principal_values_in_HSE06_MHz": [-27.4, -23.6, -23.2], "axis_of_b_in_HSE06": "-0.25 0.92 0.29"}, {"nucleus": "¹⁴N", "count": 1, "place_Å": "0.58 0.18 -1.76", "from_the_nearest_atom_with_the_most_spin_Å": 3.58, "neighbours": "3 Si at 1.72 to 1.81 Å", "spin_on_each_atom": {"HSE06": 0.029, "DD-PBE0": 0.029, "r²SCAN": 0.029, "PBEsol": 0.029}, "spin_in_its_sphere_in_HSE06": {"s": 0.004, "p": 0.007}, "isotropic_a_MHz": {"HSE06": 14.0, "DD-PBE0": 13.9, "r²SCAN": 15.8, "PBEsol": 14.9}, "core's_part_of_a_in_HSE06_MHz": -0.26, "axial_b_MHz": {"HSE06": 0.79, "DD-PBE0": 0.82, "r²SCAN": 0.84, "PBEsol": 0.69}, "principal_values_in_HSE06_MHz": [15.6, 13.4, 13.1], "axis_of_b_in_HSE06": "0.91 0.07 -0.41", "quadrupole_coupling_eQVzz/h_MHz": {"HSE06": -2.45, "DD-PBE0": -2.47, "r²SCAN": -2.36, "PBEsol": -2.28}, "η_in_HSE06": 0.16}], "agreement_between_methods": {"about": "Each is against HSE06. The overlap is 1 − Σ|s − s′|/Σ(|s| + |s′|) over all atoms, and is 1 where their spins are the same. The counts and the mean are over the shells above that have a principal value of 5 MHz or more in HSE06, and the mean is of the changes' sizes, in the principal value whose axis lies nearest to that of HSE06's largest.", "DD-PBE0": {"overlap_of_the_atoms'_spins": 0.99, "shells_with_the_same_sign_of_a": "7 of 7", "same_strongest_shell": true, "mean_change_in_the_largest_principal_value_percent": 3}, "r²SCAN": {"overlap_of_the_atoms'_spins": 0.99, "shells_with_the_same_sign_of_a": "6 of 7", "same_strongest_shell": true, "mean_change_in_the_largest_principal_value_percent": 10}, "PBEsol": {"overlap_of_the_atoms'_spins": 0.97, "shells_with_the_same_sign_of_a": "6 of 7", "same_strongest_shell": true, "mean_change_in_the_largest_principal_value_percent": 13}}, "host_crystal": {"space_group": "Cmc2_1", "primitive_cell_Å": ["0.0000 0.0000 4.8559", "4.4423 2.7505 0.0000", "-4.4423 2.7505 0.0000"], "supercell_matrix": [[-2, 2, 1], [-2, -2, -1], [0, -2, 1]], "nearest_image_Å": 13.5}, "run_times": ["a rough start in PBEsol or PBEsol+U, an HSE06 relaxation, and the couplings in HSE06 and then in the three other methods, in VASP (161 atoms): 4,951 s on 16 vCPUs (AMD EPYC)."]}